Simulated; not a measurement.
{"formula": "MnVO4", "space_group": "C2/m", "property": "altermagnetism and spin splitting", "method": {"name": "r²SCAN+U (U = 1.7 eV on Mn and 1 eV on V)", "program": "dft", "known_error": "Its classing of a given order agreed with a second analysis for all 137 antiferromagnets in our tests, so it is as sure as the calculated order and structure."}, "notes": ["In the calculated order, spins are opposed in all of the Mn–Mn pairs at 3.25 Å and in none at 3.69 Å. The real crystal's pattern can be another.", "The remaining notes are on the crystal's structure and ground state.", "In our tests on oxides, the gap in r²SCAN with a U missed measured ones by 0.5 eV on average, and was about as often too wide as too narrow.", "r²SCAN+U can choose the wrong magnetic order, or give one to a crystal that really has none."], "caution": "The crystal's structure or ground state is in some doubt; see the notes after the results.", "structure": {"cell": {"a": 11.567, "b": 3.694, "c": 6.96, "beta": 106.25}, "sites": [["Mn", "4i", 0.2046, 0, 0.3011], ["V", "4i", 0.1021, 0, 0.7422], ["O", "4i", 0.0507, 0, 0.3485], ["O", "4i", 0.1324, 0, 0.9835], ["O", "4i", 0.2596, 0, 0.6657], ["O", "4i", 0.3696, 0, 0.3002]], "relaxed_in": "r²SCAN+U (U = 1.7 eV on Mn and 1 eV on V)", "starting_structure": "a calculated one from the Alexandria database"}, "values": {"is_altermagnet": false, "largest_spin_moment_within_a_sphere_μB": 3.29}, "ground_state": {"method": "r²SCAN+U", "program": "dft", "energy_above_hull_meV_per_atom": 18, "magnetic_order": "antiferromagnetic"}, "notes_on_the_results": {"notes": ["It isn't an altermagnet, since a translation takes one spin's atoms to the other's, which makes the two spins' bands the same at every k-point. None of the orders that were searched is one.", "The remaining notes are on the crystal's structure and ground state.", "Another structure of this formula, one from the Materials Project in space group Imma, lies 13 meV per atom below the crystal."]}}